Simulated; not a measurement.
{"formula": "KMnNpSe3", "space_group": "P2_1/m", "property": "Bader charges", "method": {"name": "r²SCAN+rVV10, with Bader's analysis of the density", "program": "our DFT code", "known_error": "In our tests on over 100 crystals, our DFT code's and VASP's mean charges of an element differed by 0.01 e in the median, and by about 0.3 e at most, in perchlorates, where our DFT code's match a calculation with all the electrons."}, "notes": ["Sites are numbered by element in the order of the structure's list, and are given only where an element's atoms differ by 0.05 e or more.", "A Bader charge is not an oxidation state: in a salt it's usually smaller, and in an alloy it also counts how the atoms share the space.", "Our own script averages the atoms' charges, and gives any maximum of the density on a bond between two like atoms of a non-metal or metalloid to those atoms.", "The values leave out spin–orbit coupling.", "The remaining notes are on the crystal's structure and ground state.", "A partly filled 5f shell has several states in r²SCAN, and a calculation can end in one that is up to 0.1 eV per atom above the lowest, with another gap and another ranking of the magnetic orders.", "The ground state's moments on neptunium are the spins alone, without the orbital moments that spin–orbit coupling brings. The real moments on neptunium, and their order, may be quite different, or they may vanish.", "r²SCAN puts the filled 5f levels of neptunium too high and the empty ones too low, so the real gap may be much wider than r²SCAN's.", "r²SCAN+rVV10 can choose the wrong magnetic order, or give one to a crystal that really has none."], "structure": {"cell": {"a": 9.01, "b": 4.231, "c": 9.579, "beta": 104.56}, "sites": [["K", "2e", 0.1945, 0.25, 0.2273], ["Mn", "2e", 0.0802, 0.25, 0.5989], ["Np", "2e", 0.6689, 0.25, 0.1474], ["Se", "2e", 0.1083, 0.25, 0.8614], ["Se", "2e", 0.5484, 0.25, 0.8374], ["Se", "2e", 0.7989, 0.25, 0.4741]], "relaxed_in": "r²SCAN+rVV10", "starting_structure": "a calculated one from the Alexandria database"}, "values": {"mean_charges_e": {"K": 0.82, "Mn": 0.98, "Np": 1.78, "Se": -1.2}, "charges_of_unlike_sites_e": {"Se1": -1.21, "Se2": -1.23, "Se3": -1.15}, "mean_basin_volumes_Å3": {"K": 21.7, "Mn": 14.1, "Np": 22.0, "Se": 37.6}}, "ground_state": {"method": "r²SCAN+rVV10", "program": "our DFT code", "energy_above_hull_meV_per_atom": 19, "magnetic_order": "antiferromagnetic"}, "notes_on_the_results": {"notes": ["The basins leave out 3% of the cell, where the density is under 0.001 electrons per bohr³."]}, "run_times": {"this_property": ["Our DFT code, r²SCAN+rVV10 single point with Bader charges (24 atoms, 60 k-points, spin-polarised): 2.9 min on 16 vCPUs (Intel Xeon)."]}}